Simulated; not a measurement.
{"formula": "La5Ge3", "space_group": "I4/mcm", "property": "altermagnetism and spin splitting", "method": {"name": "r²SCAN", "program": "dft", "known_error": "Its classing of a given order agreed with a second analysis for all 137 antiferromagnets in our tests, so it is as sure as the calculated order and structure."}, "caution": "The crystal's structure or ground state is in some doubt; see the notes after the results.", "values": {"is_altermagnet": false, "largest_spin_moment_within_a_sphere_μB": 0.11}, "structure": {"cell": {"a": 8.163, "c": 14.009}, "sites": [["La", "4c", 0, 0, 0], ["La", "16l", 0.1714, 0.6714, 0.1478], ["Ge", "4a", 0, 0, 0.25], ["Ge", "8h", 0.3734, 0.8734, 0]], "relaxed_in": "r²SCAN", "starting_structure": "a calculated one from the Alexandria database"}, "ground_state": {"method": "r²SCAN", "program": "dft", "energy_above_hull_meV_per_atom": 44, "magnetic_order": "antiferromagnetic", "kind_of_order_is_decided_in_this_method": false}, "notes_on_the_results": {"notes": ["In the calculated order, spins are opposed in all of the La2–La2 pairs at 3.39 Å and in none at 3.96 Å. An element's sites are numbered as they come in the structure. The real crystal's pattern can be another.", "It isn't an altermagnet, since a translation takes one spin's atoms to the other's, which makes the two spins' bands the same at every k-point. None of the orders that were searched is one.", "The remaining notes are on the crystal's structure and ground state.", "The magnetic order is undecided, since the lowest states are too close to rank with confidence. DFT often gives a metal weak moments that the real one lacks, so this one's may not be real."]}}